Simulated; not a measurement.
{"formula": "Cd4Al6MoO16", "space_group": "I-43m", "property": "point defect", "of": {"defect": "interstitial H"}, "method": {"name": "HSE06 supercell at one k-point, with the atoms held where r²SCAN left them after a search in PBEsol, and corrected for its size", "program": "VASP 6.6.1, with our DFT code for the band gap and the permittivities, and pydefect 0.10.1 for the correction"}, "notes": ["Charges from +1 to −1 were calculated, in a supercell of 108 atoms whose images lie 13.0 Å apart. There, at one mean-value k-point, away from Γ, VASP relaxed twelve defect structures with PBEsol, and then, with r²SCAN, the best at each charge that the defect held. A relaxation stops, often at its first step in the second functional, once it is predicted to gain under 4 meV more in the first or 8 meV in the second, and that gain is counted. One that runs out of steps may have up to 50 meV left. The size correction (after Kumagai and Oba) uses a static permittivity of 6.6.", "Only its likeliest places were calculated, so a lower one may have been missed. Only the nearest neighbours are listed, so longer bonds may be left out.", "In such a compound of Mo, HSE06's gap may be too wide as well as too narrow, and the levels' depths err with it.", "The remaining notes are on the crystal's structure and ground state.", "In a wide-gap oxide of Ti, V, Nb, Ta, Mo or W, the gap in r²SCAN is typically 0 to 15% below the measured edge of absorption, by our tests."], "caution": "Some of these results are doubtful; see the notes after them.", "values": {"host_band_gap_eV": 4.75, "stable_charges": null, "transition_levels": [{"charges": "+1/-1", "above_valence_band_eV": null, "below_conduction_band_eV": null}]}, "structure": {"cell": {"a": 9.209}, "sites": [["Cd", "8c", 0.2504, 0.2504, 0.2504], ["Al", "12d", 0.25, 0.5, 0], ["Mo", "2a", 0, 0, 0], ["O", "8c", 0.1105, 0.1105, 0.1105], ["O", "24g", 0.1444, 0.1444, 0.5658]], "relaxed_in": "r²SCAN", "starting_structure": "a calculated one from the Materials Cloud three-dimensional crystals database, as copied in the data set Massive Atomic Diversity"}, "ground_state": {"method": "r²SCAN", "program": "our DFT code", "energy_above_hull_meV_per_atom": 39, "magnetic_order": "none"}, "notes_on_the_results": {"notes": ["VASP then ran HSE06 on three of the defect's structures and on the perfect cell, with the atoms held. Those are the states that were stable in r²SCAN or might become so, and the hybrid hasn't tested any other charge. The valence-band top is the perfect cell's highest level, moved by r²SCAN's step from its k-point to the true top, and the gap of 4.7 eV is HSE06's by our DFT code.", "As the Fermi level rises through the gap, the defect's charge seems to go from +1 to −1. (+1/−1) isn't settled: at a charge of 0, the study in r²SCAN, with self-interaction taken out, traps its electron, and the hybrid binds it less than that study does, and by under 0.6 eV if at all, on a structure from that study. Whatever that state's energy, the charges +1 and −1 cross 4.29 eV above the valence-band top and 0.46 eV below the conduction-band bottom, so the donor level is at least that deep. The charge of −1 may not be stable at all, since the state at a charge of 0 may lie lower.", "Counting from the valence-band top, the study from r²SCAN's energies, in the same gap, has (+1/0) at 4.09 eV; (0/−1) at 4.28 eV. That study's energy at a charge of 0 isn't plain r²SCAN's, whose self-interaction tends to spread a carrier. The trapped electron's energy is taken from its orbital, as calculated in the same structure without that carrier. Not all of that study's levels are settled.", "At a charge of +1, it has 1 O at 1.02 Å, and 3 O atoms have moved 0.8 to 1.0 Å off their sites. At a charge of −1, it has 1 Cd at 1.78 Å and 1 Mo at 2.05 Å.", "With self-interaction taken out, the study in r²SCAN traps an electron 0.66 eV from the conduction-band bottom, at a charge of 0. Methods can differ by half an eV or more on such a carrier, even on one structure.", "These further numbers aren't settled. A state at a charge of 0 isn't counted, since a carrier is bound less than in r²SCAN with its self-interaction taken out. If it is counted, then by HSE06's own states, at +1, 0 and −1, (+1/0) lies 0.09 eV inside the conduction band."], "on_the_method": {"known_error": "This sort of defect wasn't checked systematically, but donors' levels deeper than 0.1 eV were 0.3 eV from measured ones on average, and anion vacancies' 0.5 eV."}}, "run_times": {"this_property": ["Our DFT code, r²SCAN single point (27 atoms, 3×3×3 k-mesh): 12 s on 4 vCPUs (AMD EPYC).", "Our DFT code, HSE06 single point with band energies (27 atoms, 3×3×3 k-mesh, bands at 1 k-point): 55 s on 16 vCPUs (AMD EPYC).", "Our DFT code, r²SCAN single point with band energies (27 atoms, 4×4×4 k-mesh, bands at 4 k-points): 16 s on 4 vCPUs (AMD EPYC).", "Our DFT code, r²SCAN DFPT Γ-point phonons, permittivity and Born charges with their ground state (27 atoms, 3×3×3 k-mesh, further k-points of its own for the field's response): 53 s on 16 vCPUs (AMD EPYC).", "pydefect, finite-size charge corrections, 18 runs: 2 to 3 s each on 4 vCPUs, summing to 44 s.", "Its runs, timed or not, include those on the perfect crystal, and the semilocal search for the defect's structures."]}}